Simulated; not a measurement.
{"series": "Co adatoms on bare faces of compounds and semiconductors", "what_changes": "the substrate", "about": "These values are gathered from the members' own records, and the series may have further members that aren't given here. A pair of members is compared in the methods that have both. The methods disagree on it if two put it in opposite orders, each by more than any stated margin, and it's otherwise too close to tell if one is within that margin. Signs are counted likewise. A percentage is null where the mean size is within the margin. Agreement between methods doesn't show that they're right.", "quantities": [{"quantity": "barrier for hopping, in the easiest direction, in eV", "methods_and_checks": ["Plane-wave PAW in the DFT code. Sites and paths were searched on a learned potential that was corrected to each member's first method, and were converged in every semilocal one, while any hybrid's values are single points. A barrier for hopping is the highest saddle on the lowest route that was found from the adatom's lowest site to a copy of it, less that site's energy. On flat faces, mostly of metals, r²SCAN+rVV10's barriers have a median error of 26% against 87 measurements, which misses our mark of 20%. Only 9 of them weren't on metals."], "members": [{"member": "bare AlN(10-10)", "note": "Its own record lists a doubt.", "r²SCAN+rVV10": 0.342, "rev-vdW-DF2": 0.464, "PBEsol": 0.669, "HSE06": 0.485}, {"member": "bare CoSi₂(111), ending in a Si–Co–Si trilayer", "r²SCAN+rVV10": 1.72, "rev-vdW-DF2": 1.847, "RPBE": 1.727}, {"member": "bare MgO(100)", "r²SCAN+rVV10": 0.637, "rev-vdW-DF2": 0.541, "PBEsol": 0.546, "HSE06": 0.622}, {"member": "bare NiAl(110)", "r²SCAN+rVV10": 0.524, "rev-vdW-DF2": 0.484, "RPBE": 0.435}, {"member": "bare NiSi(010), in the setting Pnma, whose b is the shortest axis", "note": "Its own record lists a doubt.", "r²SCAN+rVV10": 1.202, "rev-vdW-DF2": 1.478, "RPBE": 1.265}, {"member": "bare RuAl(110)", "note": "Its own record lists a doubt.", "rev-vdW-DF2": 0.687, "r²SCAN+rVV10": 0.607, "RPBE": 0.593}, {"member": "bare RuO₂(110)", "note": "Its own record lists a doubt.", "r²SCAN+rVV10": 0.476}, {"member": "bare TaC(100)", "note": "Its own record lists a doubt.", "r²SCAN+rVV10": 0.188, "rev-vdW-DF2": 0.099, "RPBE": 0.135}, {"member": "bare TiC(100)", "r²SCAN+rVV10": 0.118, "rev-vdW-DF2": 0.258, "RPBE": 0.233}, {"member": "bare TiN(100)", "note": "Its own record lists a doubt.", "r²SCAN+rVV10": 0.233, "rev-vdW-DF2": 0.199, "RPBE": 0.239}, {"member": "bare TiN(111), ending in Ti", "note": "Its own record lists a doubt.", "rev-vdW-DF2": 0.16, "r²SCAN+rVV10": 0.12, "RPBE": 0.135}, {"member": "bare WC(0001), ending in W", "r²SCAN+rVV10": 0.403, "rev-vdW-DF2": 0.457, "RPBE": 0.407}, {"member": "bare ZrN(100)", "note": "Its own record lists a doubt.", "r²SCAN+rVV10": 0.538, "rev-vdW-DF2": 0.848, "RPBE": 0.655}, {"member": "bare monoclinic HfO₂(-111)", "note": "Its own record lists a doubt.", "r²SCAN+rVV10": 1.025, "HSE06": 0.741}, {"member": "bare monoclinic ZrO₂(-111)", "note": "Its own record lists a doubt.", "r²SCAN+rVV10": 1.086, "HSE06": 0.959}, {"member": "bare rutile TiO₂(110)", "note": "Its own record lists a doubt, and the adatom is only metastable on the surface. A rearranged structure has an adsorption energy of -3.37 eV in r²SCAN+rVV10.", "r²SCAN+rVV10": 0.597, "rev-vdW-DF2": 0.586, "PBEsol": 0.611, "HSE06": 0.589}, {"member": "bare tetragonal W₂N(001), of the β-Mo₂N type", "note": "Its own record lists a doubt, and the adatom is only metastable on the surface. A rearranged structure has an adsorption energy of -5.18 eV in rev-vdW-DF2.", "rev-vdW-DF2": 1.071, "r²SCAN+rVV10": 0.918, "RPBE": 0.936}, {"member": "bare wurtzite ZnO(10-10)", "note": "Its own record lists a doubt.", "r²SCAN+rVV10": 0.31, "rev-vdW-DF2": 0.475, "PBEsol": 0.767, "HSE06": 0.496}, {"member": "bare α-quartz SiO₂(0001), closed by siloxane bridges", "note": "Its own record lists a doubt.", "r²SCAN+rVV10": 0.134, "rev-vdW-DF2": 0.073, "PBEsol": 0.094, "HSE06": 0.092}, {"member": "bare β-Mo₂N(001)", "note": "Its own record lists a doubt.", "rev-vdW-DF2": 0.93, "r²SCAN+rVV10": 0.84, "RPBE": 0.794}, {"member": "bare β-Si₃N₄(0001)", "note": "Its own record lists a doubt, and the adatom is only metastable on the surface.", "r²SCAN+rVV10": 1.243, "rev-vdW-DF2": 1.479, "PBEsol": 1.71, "HSE06": 1.087}, {"member": "bare θ-TaN(0001), ending in Ta", "note": "Its own record lists a doubt.", "rev-vdW-DF2": 0.338, "r²SCAN+rVV10": 0.197, "RPBE": 0.248}], "agreement": {"margin": 0.02, "all methods": {"on_each_member's_sign": {"agree": 21, "disagree": 0}, "on_each_pair's_order": {"agree": 158, "disagree": 14, "too_close_to_tell": 12}}, "rev-vdW-DF2 against r²SCAN+rVV10": {"on_each_member's_sign": {"agree": 19, "disagree": 0}, "on_each_pair's_order": {"agree": 150, "disagree": 9, "too_close_to_tell": 12}, "mean_difference": 0.0844, "mean_absolute_difference_as_percent_of_the_mean_size": 20.8, "mean_absolute_difference_in_changes_between_members_as_percent_of_their_mean_size": 28.6}, "RPBE against r²SCAN+rVV10": {"on_each_member's_sign": {"agree": 13, "disagree": 0}, "on_each_pair's_order": {"agree": 69, "disagree": 2, "too_close_to_tell": 7}, "mean_difference": 0.0149, "mean_absolute_difference_as_percent_of_the_mean_size": 7.9, "mean_absolute_difference_in_changes_between_members_as_percent_of_their_mean_size": 13.2}, "HSE06 against r²SCAN+rVV10": {"on_each_member's_sign": {"agree": 8, "disagree": 0}, "on_each_pair's_order": {"agree": 27, "disagree": 0, "too_close_to_tell": 1}, "mean_difference": -0.0379, "mean_absolute_difference_as_percent_of_the_mean_size": 17.9, "mean_absolute_difference_in_changes_between_members_as_percent_of_their_mean_size": 37.6}, "PBEsol against r²SCAN+rVV10": {"on_each_member's_sign": {"agree": 6, "disagree": 0}, "on_each_pair's_order": {"agree": 9, "disagree": 6}, "mean_difference": 0.189, "mean_absolute_difference_as_percent_of_the_mean_size": 42.8, "mean_absolute_difference_in_changes_between_members_as_percent_of_their_mean_size": 67.7}}}, {"quantity": "barrier for hopping, in any other direction, in eV", "methods_and_checks": ["Plane-wave PAW in the DFT code. Sites and paths were searched on a learned potential that was corrected to each member's first method, and were converged in every semilocal one, while any hybrid's values are single points. A barrier for hopping is the highest saddle on the lowest route that was found from the adatom's lowest site to a copy of it, less that site's energy. On flat faces, mostly of metals, r²SCAN+rVV10's barriers have a median error of 26% against 87 measurements, which misses our mark of 20%. Only 9 of them weren't on metals."], "members": [{"member": "bare AlN(10-10)", "note": "Its own record lists a doubt.", "r²SCAN+rVV10": 1.262, "rev-vdW-DF2": 1.44, "PBEsol": 1.74, "HSE06": 1.324}, {"member": "bare NiSi(010), in the setting Pnma, whose b is the shortest axis", "note": "Its own record lists a doubt.", "r²SCAN+rVV10": 1.983, "rev-vdW-DF2": 2.414, "RPBE": 2.175}, {"member": "bare rutile TiO₂(110)", "note": "Its own record lists a doubt, and the adatom is only metastable on the surface. A rearranged structure has an adsorption energy of -3.37 eV in r²SCAN+rVV10.", "r²SCAN+rVV10": 1.32, "rev-vdW-DF2": 0.961, "PBEsol": 1.063, "HSE06": 1.089}, {"member": "bare wurtzite ZnO(10-10)", "note": "Its own record lists a doubt.", "r²SCAN+rVV10": 1.216, "rev-vdW-DF2": 1.656, "PBEsol": 1.77, "HSE06": 1.335}, {"member": "bare α-quartz SiO₂(0001), closed by siloxane bridges", "note": "Its own record lists a doubt.", "r²SCAN+rVV10": 0.154, "rev-vdW-DF2": 0.088, "PBEsol": 0.101, "HSE06": 0.093}], "agreement": {"margin": 0.02, "all methods": {"on_each_member's_sign": {"agree": 5, "disagree": 0}, "on_each_pair's_order": {"agree": 7, "disagree": 3}}, "rev-vdW-DF2 against r²SCAN+rVV10": {"on_each_member's_sign": {"agree": 5, "disagree": 0}, "on_each_pair's_order": {"agree": 7, "disagree": 3}, "mean_difference": 0.125, "mean_absolute_difference_as_percent_of_the_mean_size": 24.8, "mean_absolute_difference_in_changes_between_members_as_percent_of_their_mean_size": 55.7}, "PBEsol against r²SCAN+rVV10": {"on_each_member's_sign": {"agree": 4, "disagree": 0}, "on_each_pair's_order": {"agree": 3, "disagree": 3}, "mean_difference": 0.18, "mean_absolute_difference_as_percent_of_the_mean_size": 34.0, "mean_absolute_difference_in_changes_between_members_as_percent_of_their_mean_size": 83.6}, "HSE06 against r²SCAN+rVV10": {"on_each_member's_sign": {"agree": 4, "disagree": 0}, "on_each_pair's_order": {"agree": 3, "disagree": 2, "too_close_to_tell": 1}, "mean_difference": -0.0278, "mean_absolute_difference_as_percent_of_the_mean_size": 12.0, "mean_absolute_difference_in_changes_between_members_as_percent_of_their_mean_size": 33.1}}}, {"quantity": "adsorption energy, in eV", "methods_and_checks": ["Plane-wave PAW in the DFT code. Sites and paths were searched on a learned potential that was corrected to each member's first method, and were converged in every semilocal one, while any hybrid's values are single points. An adsorption energy is from the clean slab and the free atom, and is negative where the atom binds. Against 26 measured adsorption energies of metal atoms, nearly all on metals, r²SCAN+rVV10's median error is 26% (0.53 eV; always guessing the measured median gives 15%), and it binds too strongly in 21. That misses our mark of 10%."], "members": [{"member": "bare AlN(10-10)", "note": "Its own record lists a doubt.", "r²SCAN+rVV10": -2.722, "rev-vdW-DF2": -2.809, "PBEsol": -3.312, "HSE06+D3(BJ)": -2.346}, {"member": "bare C54-TiSi₂(001)", "note": "Its own record lists a doubt, and the adatom is only metastable on the surface. A rearranged structure has an adsorption energy of -6.57 eV in r²SCAN+rVV10.", "r²SCAN+rVV10": -4.18, "rev-vdW-DF2": -4.61, "RPBE": -3.8}, {"member": "bare CoSi₂(111), ending in a Si–Co–Si trilayer", "r²SCAN+rVV10": -5.519, "rev-vdW-DF2": -5.572, "RPBE": -4.875}, {"member": "bare GaAs(110)", "note": "Its own record lists a doubt, and the adatom is only metastable on the surface.", "r²SCAN+rVV10": -3.094, "rev-vdW-DF2": -3.353, "PBEsol": -4.062, "HSE06+D3(BJ)": -2.324}, {"member": "bare GaN(10-10)", "note": "Its own record lists a doubt, and the adatom is only metastable on the surface. A rearranged structure has an adsorption energy of -3.40 eV in r²SCAN+rVV10.", "r²SCAN+rVV10": -2.801, "rev-vdW-DF2": -2.761, "PBEsol": -3.177, "HSE06+D3(BJ)": -2.376}, {"member": "bare Ge(100), with buckled dimers (p(2×2))", "note": "Its own record lists a doubt, and the adatom is only metastable on the surface. A rearranged structure has an adsorption energy of -4.41 eV in r²SCAN+rVV10.", "r²SCAN+rVV10": -3.555, "rev-vdW-DF2": -4.361, "PBEsol": -4.92}, {"member": "bare InAs(110)", "note": "Its own record lists a doubt, and the adatom is only metastable on the surface. A rearranged structure has an adsorption energy of -3.21 eV in r²SCAN+rVV10.", "r²SCAN+rVV10": -2.693, "PBEsol": -3.556, "HSE06+D3(BJ)": -1.987}, {"member": "bare InP(110)", "note": "Its own record lists a doubt, and the adatom is only metastable on the surface. A rearranged structure has an adsorption energy of -3.54 eV in r²SCAN+rVV10.", "r²SCAN+rVV10": -2.92, "rev-vdW-DF2": -3.102, "PBEsol": -3.782, "HSE06+D3(BJ)": -2.125}, {"member": "bare MgO(100)", "r²SCAN+rVV10": -1.596, "rev-vdW-DF2": -1.316, "PBEsol": -1.555, "HSE06+D3(BJ)": -1.253}, {"member": "bare NiAl(110)", "r²SCAN+rVV10": -3.65, "rev-vdW-DF2": -3.569, "RPBE": -2.949}, {"member": "bare NiSi(010), in the setting Pnma, whose b is the shortest axis", "note": "Its own record lists a doubt.", "r²SCAN+rVV10": -5.031, "rev-vdW-DF2": -5.438, "RPBE": -4.625}, {"member": "bare RuAl(110)", "note": "Its own record lists a doubt.", "rev-vdW-DF2": -4.16, "r²SCAN+rVV10": -4.004, "RPBE": -3.444}, {"member": "bare RuO₂(110)", "note": "Its own record lists a doubt.", "rev-vdW-DF2": -3.713, "r²SCAN+rVV10": -3.712, "RPBE": -2.987}, {"member": "bare Si(100), with buckled dimers (p(2×2))", "note": "Its own record lists a doubt, and the adatom is only metastable on the surface. A rearranged structure has an adsorption energy of -5.29 eV in r²SCAN+rVV10.", "r²SCAN+rVV10": -3.888, "rev-vdW-DF2": -4.332, "PBEsol": -5.258}, {"member": "bare TaC(100)", "note": "Its own record lists a doubt.", "r²SCAN+rVV10": -2.966, "rev-vdW-DF2": -3.536, "RPBE": -2.68}, {"member": "bare TiC(100)", "r²SCAN+rVV10": -2.942, "rev-vdW-DF2": -3.388, "RPBE": -2.578}, {"member": "bare TiN(100)", "note": "Its own record lists a doubt.", "r²SCAN+rVV10": -2.31, "rev-vdW-DF2": -2.702, "RPBE": -1.846}, {"member": "bare TiN(111), ending in Ti", "note": "Its own record lists a doubt.", "rev-vdW-DF2": -4.767, "r²SCAN+rVV10": -4.174, "RPBE": -3.961}, {"member": "bare WC(0001), ending in W", "r²SCAN+rVV10": -4.437, "rev-vdW-DF2": -4.718, "RPBE": -3.966}, {"member": "bare ZrN(100)", "note": "Its own record lists a doubt.", "r²SCAN+rVV10": -2.93, "rev-vdW-DF2": -3.252, "RPBE": -2.467}, {"member": "bare anatase TiO₂(101)", "note": "Its own record lists a doubt, and the adatom is only metastable on the surface. A rearranged structure has an adsorption energy of -3.50 eV in r²SCAN+rVV10.", "r²SCAN+rVV10": -3.271, "rev-vdW-DF2": -3.139, "PBEsol": -3.824, "HSE06+D3(BJ)": -2.21}, {"member": "bare cubic TaN(100), distorted", "note": "Its own record lists a doubt, and the adatom is only metastable on the surface. A rearranged structure has an adsorption energy of -3.90 eV in rev-vdW-DF2.", "rev-vdW-DF2": -3.405, "r²SCAN+rVV10": -2.882}, {"member": "bare monoclinic HfO₂(-111)", "note": "Its own record lists a doubt.", "r²SCAN+rVV10": -2.291, "rev-vdW-DF2": -2.532, "PBEsol": -3.13, "HSE06+D3(BJ)": -1.503}, {"member": "bare monoclinic ZrO₂(-111)", "note": "Its own record lists a doubt.", "r²SCAN+rVV10": -2.39, "rev-vdW-DF2": -2.683, "PBEsol": -3.278, "HSE06+D3(BJ)": -1.647}, {"member": "bare rutile TiO₂(110)", "note": "Its own record lists a doubt, and the adatom is only metastable on the surface. A rearranged structure has an adsorption energy of -3.37 eV in r²SCAN+rVV10.", "r²SCAN+rVV10": -2.85, "rev-vdW-DF2": -2.814, "PBEsol": -3.326, "HSE06+D3(BJ)": -1.957}, {"member": "bare tetragonal W₂N(001), of the β-Mo₂N type", "note": "Its own record lists a doubt, and the adatom is only metastable on the surface. A rearranged structure has an adsorption energy of -5.18 eV in rev-vdW-DF2.", "rev-vdW-DF2": -4.502, "r²SCAN+rVV10": -4.175, "RPBE": -3.621}, {"member": "bare wurtzite ZnO(10-10)", "note": "Its own record lists a doubt.", "r²SCAN+rVV10": -2.478, "rev-vdW-DF2": -2.584, "PBEsol": -3.033, "HSE06+D3(BJ)": -2.024}, {"member": "bare α-quartz SiO₂(0001), closed by siloxane bridges", "note": "Its own record lists a doubt.", "r²SCAN+rVV10": -0.339, "rev-vdW-DF2": -0.207, "PBEsol": -0.204, "HSE06+D3(BJ)": -0.193}, {"member": "bare β-Mo₂N(001)", "note": "Its own record lists a doubt.", "rev-vdW-DF2": -4.128, "r²SCAN+rVV10": -3.762, "RPBE": -3.185}, {"member": "bare β-Si₃N₄(0001)", "note": "Its own record lists a doubt, and the adatom is only metastable on the surface.", "r²SCAN+rVV10": -4.592, "rev-vdW-DF2": -4.527, "PBEsol": -5.119, "HSE06+D3(BJ)": -4.002}, {"member": "bare θ-TaN(0001), ending in Ta", "note": "Its own record lists a doubt.", "rev-vdW-DF2": -5.165, "r²SCAN+rVV10": -4.79, "RPBE": -4.43}], "agreement": {"margin": 0.02, "all methods": {"on_each_member's_sign": {"agree": 31, "disagree": 0}, "on_each_pair's_order": {"agree": 402, "disagree": 39, "too_close_to_tell": 8}}, "rev-vdW-DF2 against r²SCAN+rVV10": {"on_each_member's_sign": {"agree": 30, "disagree": 0}, "on_each_pair's_order": {"agree": 403, "disagree": 23, "too_close_to_tell": 9}, "mean_difference": -0.23, "mean_absolute_difference_as_percent_of_the_mean_size": 8.4, "mean_absolute_difference_in_changes_between_members_as_percent_of_their_mean_size": 24.6}, "PBEsol against r²SCAN+rVV10": {"on_each_member's_sign": {"agree": 15, "disagree": 0}, "on_each_pair's_order": {"agree": 95, "disagree": 9, "too_close_to_tell": 1}, "mean_difference": -0.67, "mean_absolute_difference_as_percent_of_the_mean_size": 25.1, "mean_absolute_difference_in_changes_between_members_as_percent_of_their_mean_size": 45.7}, "RPBE against r²SCAN+rVV10": {"on_each_member's_sign": {"agree": 15, "disagree": 0}, "on_each_pair's_order": {"agree": 100, "disagree": 0, "too_close_to_tell": 5}, "mean_difference": 0.478, "mean_absolute_difference_as_percent_of_the_mean_size": 12.2, "mean_absolute_difference_in_changes_between_members_as_percent_of_their_mean_size": 17.3}, "HSE06+D3(BJ) against r²SCAN+rVV10": {"on_each_member's_sign": {"agree": 13, "disagree": 0}, "on_each_pair's_order": {"agree": 66, "disagree": 12}, "mean_difference": 0.622, "mean_absolute_difference_as_percent_of_the_mean_size": 23.8, "mean_absolute_difference_in_changes_between_members_as_percent_of_their_mean_size": 29.8}}}]}